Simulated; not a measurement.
{"formula": "Pd4SnGe3", "space_group": "Pm", "property": "orbital make-up of the electronic states", "method": {"name": "r²SCAN, with Löwdin's projections of the states", "program": "our DFT code", "known_error": "In our tests on 61 crystals, our DFT code and VASP agreed within 0.05 eV on a centre and 1 point on a share nine times in ten, but another choice of orbitals often changes a share by 10 to 60% of itself, and typically moves a centre by 0.1 eV, or by 0.3 for an early metal's d and 0.7 for a metal's p."}, "notes": ["Our DFT code projects the states on free atoms' orbitals, made orthogonal by Löwdin's method, and our own script averages over energy, so counts and shares are approximate.", "A shell's centre is the mean energy of the middle 80% of its filled states, over all its element's atoms, and its marks are the means around their 10% and 90% points. Its count includes its share of the bonds, so a formally empty shell has one too.", "Energies are from the Fermi level, and states are counted down to −12 eV, or −17 for Sn 5s, Sn 5p, Ge 4s and Ge 4p. A shell may have gaps between its marks, so its centre is a mean and needn't be a level. Weight in a distant band can pull a mark far out, and the centre too.", "Densities of states are of both spins, and are converged to about 5%, except beside narrow peaks and in dips. Those at the Fermi level are averaged over about 0.1 eV, so beside a steep edge they take in its tail.", "The rest of the states lies in shells that aren't named, such as most elements' outer s, or in no orbital, as between the atoms. Most metals' empty p shells aren't projected on, so their neighbours' counts and shares take in part of that weight.", "These states are calculated without spin–orbit coupling, which would split Sn 5p."], "structure": {"cell": {"a": 5.906, "b": 3.623, "c": 6.36, "beta": 90.21}, "sites": [["Pd", "1a", 0, 0, 0], ["Pd", "1a", 0.4888, 0, 0.894], ["Pd", "1b", 0.014, 0.5, 0.3645], ["Pd", "1b", 0.4867, 0.5, 0.4952], ["Sn", "1a", 0.812, 0, 0.6066], ["Ge", "1a", 0.3138, 0, 0.2674], ["Ge", "1b", 0.1913, 0.5, 0.775], ["Ge", "1b", 0.6901, 0.5, 0.1114]], "relaxed_in": "r²SCAN", "starting_structure": "a calculated one from the Open Quantum Materials Database"}, "values": {"filled_shells": {"Pd 4d": {"electrons_per_atom": 9.2, "centre_eV": -3.9, "lower_mark_eV": -5.7, "upper_mark_eV": -2.3}, "Sn 5s": {"electrons_per_atom": 1.4, "centre_eV": -7.81, "lower_mark_eV": -10.4, "upper_mark_eV": -2.2}, "Sn 5p": {"electrons_per_atom": 2.5, "centre_eV": -3.77, "lower_mark_eV": -7.7, "upper_mark_eV": -0.9}, "Ge 4s": {"electrons_per_atom": 1.5, "centre_eV": -8.83, "lower_mark_eV": -11.0, "upper_mark_eV": -2.3}, "Ge 4p": {"electrons_per_atom": 2.6, "centre_eV": -3.82, "lower_mark_eV": -7.1, "upper_mark_eV": -0.9}}, "states_at_the_fermi_level_per_eV_per_atom": 0.27, "mean_states_per_eV_per_atom_in_ranges_from_the_fermi_level": {"−1.5 to 0 eV": 0.34, "−0.3 to 0 eV": 0.26, "0 to 0.3 eV": 0.31, "0 to 1.5 eV": 0.35}, "shares_at_the_fermi_level_percent": {"Ge 4p": 37, "Pd 4d": 31, "Sn 5p": 12, "Ge 4s": 12, "Sn 5s": 3, "the rest": 6}, "states_at_the_fermi_level_per_eV_per_atom_of_its_element": {"Pd 4d": 0.17, "Sn 5s": 0.064, "Sn 5p": 0.26, "Ge 4s": 0.084, "Ge 4p": 0.27}}, "ground_state": {"method": "r²SCAN", "program": "our DFT code", "energy_above_hull_meV_per_atom": 16, "magnetic_order": "none"}, "notes_on_the_results": {"notes": ["Within 1.5 eV of the Fermi level the density of states, per eV and atom and averaged over about 0.1 eV, is highest (0.51) at the lower end of that range. Within 1.5 eV of the Fermi level it is lowest (0.24) at −0.40 eV."]}, "run_times": {"this_property": ["Our DFT code, r²SCAN single point with density of states (8 atoms, 360 k-points, 2,178-point k-mesh for the density of states): 66 s on 16 vCPUs (AMD EPYC)."]}}